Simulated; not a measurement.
{"property": "how strain changes a point defect's energies", "host": "orthorhombic NiSi", "formula": "NiSi", "defect": "Sb on a site of Si", "symbol": "Sb_Si", "method": "Plane-wave PAW DFT, in a supercell of 96 sites with 4×4×4 k-points, Methfessel–Paxton smearing of 0.2 eV and the defect's own symmetry, at 0 K and without vibrations, dispersion or spin–orbit coupling. It started on that site and was rattled and relaxed, and no other site was searched. PBEsol relaxed the atoms to 0.005 eV/Å without strain, and to 0.01 at each strain of the series. r²SCAN and RPBE each moved the atoms again, without strain. Each method has its own lattice and elastic constants, and its cutoff's middle is 390 eV in PBEsol, 570 eV in r²SCAN and 390 eV in RPBE. Each relaxed cell was searched for lower electronic states of that symmetry. A strained one starts from the unstrained structure and magnetic order, so another form may come lower under strain. Dipoles come from the stress less the perfect supercell's, averaged over the defect's own symmetry.", "known_error": "On about 4×4×4 k-points the main method (PBEsol, or RPBE in Fe, Co and Ni) missed 63 measured volumes of solutes and vacancies in elemental metals by just over 25% of their mean size on average, with every clear sign right, which narrowly fails a mark that was set beforehand. It was worst in iron and for both vacancies that were checked, whose contractions came out about twice the measured ones. No compound was checked. The series' departures from straight lines depend on the k-mesh, and are unsure.", "definitions": "Strain and stress are positive in tension. The conventional cell's a lies along x and its b in the plane of x and y, and tensors are listed as xx, yy, zz, yz, xz and xy. The elastic dipole is minus the formation energy's slope in the strain, with the atoms' chemical potentials fixed. The relaxation volume is that energy's slope in the pressure, where 1 Å³ is 6.24 meV/GPa. It's the crystal's change of volume at a fixed number of sites. An atom's listed neighbours are only its nearest, and may leave out bonds that are over about a tenth longer. Under biaxial strain the crystal is a film on the named plane with a free face, and under uniaxial stress a bar along the named direction with free sides, both by linear elasticity.", "notes": ["In this host the slopes under biaxial strain or uniaxial stress depend on the k-mesh, and are rough. In four repeats on a finer k-mesh in this host, a slope under biaxial strain or uniaxial stress moved by 12 to 43% of its record's largest."], "host_crystal": {"space_group": "Pnma", "a_b_c_Å": {"PBEsol": [5.099, 3.359, 5.511], "r²SCAN": [5.111, 3.345, 5.568], "RPBE": [5.213, 3.378, 5.667]}, "volume_per_atom_Å3": {"PBEsol": 11.8, "r²SCAN": 11.9, "RPBE": 12.48}, "bulk_modulus_GPa": {"PBEsol": 182, "r²SCAN": 179, "RPBE": 156}, "elastic_constants_in_PBEsol_GPa": {"C11": 294, "C12": 178, "C13": 100, "C22": 244, "C23": 165, "C33": 246, "C44": 119, "C55": 142, "C66": 141}}, "structure_in_PBEsol": {"point_group_within_0.04_Å": "m", "in_words": "One Sb has 6 Ni at 2.41 to 2.50 Å, and lies on a site of Si, which in the perfect crystal has 6 neighbours at a mean 2.33 Å.", "nearest_atoms_Å": ["Sb 0.00 0.00 0.00", "Ni 1.74 0.00 -1.66", "Ni -1.04 -1.79 1.25", "Ni -1.04 1.79 1.25", "Ni 1.64 1.78 0.53", "Ni 1.64 -1.78 0.53", "Ni -0.93 0.00 -2.32"]}, "Bader_charges_and_volumes_in_PBEsol": "Sb +0.41 e and 16.5 Å³; the perfect host's Ni -0.57 e and 12.2 Å³; the perfect host's Si +0.57 e and 11.4 Å³", "elastic_dipole_eV": {"PBEsol": [12.8, 12.6, 10.0, 0.0, -0.4, 0.0], "r²SCAN": [13.0, 13.0, 10.3, 0.0, -0.4, 0.0], "RPBE": [12.0, 11.9, 9.4, 0.0, -0.4, 0.0]}, "relaxation_volume_Å3": {"PBEsol": 10.0, "r²SCAN": 10.5, "RPBE": 11.1}, "slopes_of_the_formation_energy": {"meV_per_%_of_biaxial_strain": {"(0 0 1)": {"PBEsol": -146, "r²SCAN": -158, "RPBE": -146}}, "meV_per_%_of_strain_under_uniaxial_stress": {"[1 0 0]": {"PBEsol": -38, "r²SCAN": -39, "RPBE": -31}}}, "agreement_of_the_methods": "Each of the defect's volumes and slopes has 3 methods. Of the 3 that aren't close to zero, they agree on every sign, and their range is a median 10% of the largest size.", "series_in_PBEsol": {"hydrostatic_pressure": {"volume_change_%": [-1.5, 0.0, 1.5], "pressure_GPa": [2.82, 0.0, -2.63], "defect": {"change_in_formation_energy_meV": [174, 0, -168], "mean_distance_from_Sb_to_its_6_nearest_Ni_Å": [2.438, 2.45, 2.463]}}, "biaxial_strain_on_(0 0 1)": {"strain_%": [-2.0, -1.0, 0.0, 1.0, 2.0], "stress_GPa": [-6.68, -3.2, 0.0, 2.91, 5.59], "volume_change_per_unit_strain": 0.92, "defect": {"change_in_formation_energy_meV": [295, 148, 0, -141, -269], "mean_distance_from_Sb_to_its_6_nearest_Ni_Å": [2.437, 2.443, 2.45, 2.458, 2.466]}}, "uniaxial_stress_along_[1 0 0]": {"strain_%": [-1.0, 0.0, 1.0], "stress_GPa": [-1.74, 0.0, 1.46], "volume_change_per_unit_strain": 0.32, "defect": {"change_in_formation_energy_meV": [39, 0, -40], "mean_distance_from_Sb_to_its_6_nearest_Ni_Å": [2.447, 2.45, 2.454]}}}, "run_times": ["PBEsol relaxation, in the DFT code (96 atoms): 25 s on 32 vCPUs (AMD EPYC).", "PBEsol relaxation and search for lower states of the perfect supercell, in the DFT code (96 atoms): 40 s on 32 vCPUs (AMD EPYC).", "PBEsol relaxation and search for lower states, in the DFT code (96 atoms): 156 s on 32 vCPUs (AMD EPYC).", "PBEsol relaxations and searches for lower states under strain of the perfect supercell, in the DFT code, 3 runs (96 atoms): 86 to 167 s each on 32 vCPUs (AMD EPYC).", "PBEsol relaxations and searches for lower states under strain, in the DFT code, 3 runs (96 atoms): 347 to 671 s each on 32 vCPUs (AMD EPYC).", "r²SCAN relaxation and search for lower states of the perfect supercell, in the DFT code (96 atoms): 93 s on 32 vCPUs (AMD EPYC).", "r²SCAN relaxation and search for lower states, in the DFT code (96 atoms): 376 s on 32 vCPUs (AMD EPYC).", "RPBE relaxation and search for lower states of the perfect supercell, in the DFT code (96 atoms): 44 s on 32 vCPUs (AMD EPYC).", "RPBE relaxation and search for lower states, in the DFT code (96 atoms): 202 s on 32 vCPUs (AMD EPYC)."]}